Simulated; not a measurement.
{"material": "Ni3Sn4", "space_group": "C2/m (12)", "method": "Plane-wave PAW DFT in our DFT code, on a perfect, fully ordered crystal, which may really be disordered, or stable only at another pressure or temperature. The main method, r²SCAN, relaxed it at 0 K within its space group, and searched its primitive cell for a lower electronic or magnetic state. Its Fermi surface is in r²SCAN, PBEsol, LAK (the meta-GGA of Lebeda, Aschebrock and Kümmel), HSE06 and r²SCAN with spin–orbit coupling, all from that structure and any moments, with no further search. Spin–orbit coupling is left out unless it's named. The interpolated bands were cut into sheets at a row of energies, for a thermal mean at 295 K, and Chambers's formula was summed over the electrons' semiclassical orbits on them, without magnetic breakdown. Except in any section on phonons, the scattering isn't calculated. Every state is assumed to have either the same mean free path λ or the same relaxation time, whose size then cancels from the weak-field Hall coefficient. In r²SCAN with spin–orbit coupling the sheets are the program's coarser ones, since the run with the usual ones failed. The Hall tensors for assumed scattering in r²SCAN with spin–orbit coupling, at 295 K, and any bands' parts of them, come instead from further runs, in which our own code summed the weak-field limit of Chambers's formula over the sheets' triangles, with no orbits. Those sheets were cut at the usual accuracy, though in r²SCAN with spin–orbit coupling without the program's optional refinement.", "definitions": "The Hall tensor R is that of E = (R B) × J, and is negative for electrons. Its mean is a third of its trace. The Hall density is 1/|eR|, from that mean, and counts the carriers only for a single round pocket. ρλ is the resistivity times an equal path, and its mean is that of the mean conductivity. The Hall mobility is the size of the mean R over the mean resistivity, so in an anisotropic metal it mixes directions. It's left out where the anisotropy is extreme, or puts it above the mobility for every choice of axes. The ballistic conductance is per area of the named plane. x lies along a, y in the plane of a and b, and z at right angles to both.", "tests": "Our tests, as shares of a Hall tensor's largest component (or of 0.5e-10 m³/C, if that is more), for assumed scattering: in the main method, finer meshes and sheets moved about 4,000 metals' tensors at 0 K by a median 0.3%, about one in 100 by over 10%, and the worst by 56%. Our own sum over the triangles stands in for the orbits where the usual sheets failed, where ρλ differs over tenfold between directions, or where the tensors at 0 and 295 K lie very far apart. In PBEsol, VASP with BoltzTraP2 repeated 131 cells of up to 8 atoms within a median 2.5% for equal paths and 5% for equal times, though a tenth were over about 20% off, and the worst 73%. The finer settings moved the mean transverse magnetoresistance at 100 T nm by a median 0.3% of itself and up to 20%, where it's over 0.001%. HSE06's k-mesh is twice as coarse as the others', and neither it nor the phonons' meshes were tested.", "lab_check": "Our Hall coefficients missed their lab check, which was fixed beforehand for equal paths. In 15 nonmagnetic compounds at room temperature, two of them silicides and none an aluminide, the main method's differed from the measured ones by a median 59%, with one sign wrong, and 5 of 14 elements' signs were wrong too. For equal times the compounds' differed by 57%, with no sign wrong. With the phonons' own scattering they differed by 39%, with no sign wrong, in the 14 that gave a value. Most of the measurements are of films or were read off figures, and three doubtful ones were left out. Other studies of three of our worst misses, which we looked for only afterwards, differ from those used by up to tenfold and lie nearer to ours, so these figures may overstate our errors up to twofold.", "series": ["The Ni–Sn system: Hall coefficients"], "doubts": ["Some of these results are doubtful; see the notes after them."], "with_the_phonons'_scattering": {"method": "The linearised Boltzmann equation was solved at 295 K, at each functional's own 0 K lattice and without spin–orbit coupling, with harmonic phonons and their couplings from density-functional perturbation theory. It leaves out thermal expansion, anharmonicity, defects and all other scattering. The mean free path is ρλ over the resistivity, averaged over three axes.", "by_method": {"r²SCAN": {"Hall_coefficient_1e-10_m3_C": {"xx": 2.27, "xz": -0.375, "yy": 2.93, "zx": -0.787, "zz": 1.3, "mean": 2.17}, "resistivity_uohm_cm": {"xx": 20.3, "xz": 6.34, "yy": 9.26, "zx": 6.34, "zz": 17.0, "mean": 13.0}, "mean_free_path_nm": 10.6, "Hall_mobility_cm2_V_s": 17.0, "cell_lengths_A": [12.181, 4.058, 5.203]}}, "the_resistivity's_lab_check": "This method missed its lab check. At room temperature the main method differed from the measured phonon-limited resistivities of 10 compounds by a factor of 1.6 on average (7 too low). Studies of one compound can differ by 70%. It differed from 16 less certain values, most of which include defects' resistance, by a factor of 1.9 on average (15 too low)."}, "Hall_coefficient_at_295_K_for_assumed_scattering_1e-10_m3_C": {"r²SCAN": {"equal_mean_free_paths": {"xx": 3.38, "xz": -0.134, "yy": 3.95, "zx": -0.299, "zz": 2.89, "mean": 3.4}, "equal_relaxation_times": {"xx": 3.31, "xz": -0.128, "yy": 3.91, "zx": -0.677, "zz": 1.91, "mean": 3.04}}, "PBEsol": {"equal_mean_free_paths": {"xx": 2.85, "xz": -0.064, "yy": 3.95, "zx": -0.045, "zz": 2.94, "mean": 3.25}, "equal_relaxation_times": {"xx": 3.06, "xz": -0.106, "yy": 3.9, "zx": -0.486, "zz": 2.07, "mean": 3.01}}, "LAK": {"equal_mean_free_paths": {"xx": 3.57, "xz": -0.153, "yy": 4.2, "zx": -0.391, "zz": 2.87, "mean": 3.55}, "equal_relaxation_times": {"xx": 3.65, "xz": -0.193, "yy": 4.19, "zx": -0.903, "zz": 1.91, "mean": 3.25}}, "HSE06": {"equal_mean_free_paths": {"xx": 3.32, "xz": -0.133, "yy": 3.7, "zx": -0.275, "zz": 2.86, "mean": 3.29}, "equal_relaxation_times": {"xx": 2.8, "xz": -0.094, "yy": 3.47, "zx": -0.432, "zz": 1.82, "mean": 2.7}}, "r²SCAN with spin–orbit coupling": {"equal_mean_free_paths": {"xx": 3.42, "xz": -0.135, "yy": 4.03, "zx": -0.309, "zz": 2.93, "mean": 3.46}, "equal_relaxation_times": {"xx": 3.26, "xz": -0.163, "yy": 3.87, "zx": -0.68, "zz": 1.97, "mean": 3.03}}}, "its_mean_for_equal_paths": {"sign": "All 5 methods with a value have it positive, though they share that assumption.", "range_across_methods_1e-10_m3_C": 0.3, "as_percent_of_their_mean_size": 8.8}, "from_that_mean": {"r²SCAN": {"sign": "as of holes", "Hall_density_1e22_per_cm3": 1.83, "Hall_density_per_atom": 0.325, "Hall_mobility_for_each_nm_of_path_cm2_V_s": 2.4}, "PBEsol": {"sign": "as of holes", "Hall_density_1e22_per_cm3": 1.92, "Hall_density_per_atom": 0.341, "Hall_mobility_for_each_nm_of_path_cm2_V_s": 2.32}, "LAK": {"sign": "as of holes", "Hall_density_1e22_per_cm3": 1.76, "Hall_density_per_atom": 0.312, "Hall_mobility_for_each_nm_of_path_cm2_V_s": 2.45}, "HSE06": {"sign": "as of holes", "Hall_density_1e22_per_cm3": 1.9, "Hall_density_per_atom": 0.336, "Hall_mobility_for_each_nm_of_path_cm2_V_s": 2.36}, "r²SCAN with spin–orbit coupling": {"sign": "as of holes", "Hall_density_1e22_per_cm3": 1.8, "Hall_density_per_atom": 0.32, "Hall_mobility_for_each_nm_of_path_cm2_V_s": 2.41}}, "by_band_in_r²SCAN_for_equal_paths": {"about": "The bands near the Fermi level, upwards in energy, but for those with next to no part. Two that a screw axis sticks together on a face of the zone count as one.", "bands": [{"percent_of_the_conductivity": 5.0, "part_of_the_mean_Hall_coefficient_1e-10_m3_C": 0.692}, {"percent_of_the_conductivity": 16.9, "part_of_the_mean_Hall_coefficient_1e-10_m3_C": 1.23}, {"percent_of_the_conductivity": 34.5, "part_of_the_mean_Hall_coefficient_1e-10_m3_C": 0.026}, {"percent_of_the_conductivity": 43.6, "part_of_the_mean_Hall_coefficient_1e-10_m3_C": 1.45}]}, "magnetoresistance": {"about": "The rise of the resistivity in a field, in % and to no finer than 0.001, for equal paths. It depends only on the field times the path. A mean is over fields and currents along x, y and z. These values have no lab check.", "transverse_mean": {"r²SCAN": {"100 T nm": 1.6, "1000 T nm": 44.0}, "PBEsol": {"100 T nm": 1.6, "1000 T nm": 45.0}, "LAK": {"100 T nm": 1.5, "1000 T nm": 42.0}, "HSE06": {"100 T nm": 1.6, "1000 T nm": 45.0}, "r²SCAN with spin–orbit coupling": {"100 T nm": 1.4, "1000 T nm": 43.0}}, "longitudinal_mean": {"r²SCAN": {"100 T nm": 0.82, "1000 T nm": 23.0}, "PBEsol": {"100 T nm": 0.87, "1000 T nm": 24.0}, "LAK": {"100 T nm": 0.76, "1000 T nm": 21.0}, "HSE06": {"100 T nm": 0.88, "1000 T nm": 24.0}, "r²SCAN with spin–orbit coupling": {"100 T nm": 0.72, "1000 T nm": 22.0}}, "in_r²SCAN_at_100_T_nm": {"field along x": {"current along x": 1.2, "current along y": 0.92, "current along z": 3.0}, "field along y": {"current along x": 1.4, "current along y": 0.32, "current along z": 1.4}, "field along z": {"current along x": 2.1, "current along y": 0.44, "current along z": 0.95}}}, "Fermi_surface": {"r²SCAN": {"rho_lambda_1e-16_ohm_m2": {"xx": 20.5, "xz": 4.9, "yy": 10.4, "zx": 4.9, "zz": 17.1, "mean": 14.2}, "mean_speed_1e5_m_s": 6.93, "ballistic_conductance_1e15_S_m2": {"(001)": 0.49, "(100)": 0.414, "(010)": 0.627, "(110)": 0.608, "(101)": 0.432, "(011)": 0.608, "(111)": 0.569}}, "PBEsol": {"rho_lambda_1e-16_ohm_m2": {"xx": 19.5, "xz": 5.03, "yy": 10.3, "zx": 5.03, "zz": 17.4, "mean": 14.0}, "mean_speed_1e5_m_s": 6.69, "ballistic_conductance_1e15_S_m2": {"(001)": 0.492, "(100)": 0.43, "(010)": 0.632, "(110)": 0.613, "(101)": 0.434, "(011)": 0.611, "(111)": 0.569}}, "LAK": {"rho_lambda_1e-16_ohm_m2": {"xx": 21.7, "xz": 4.77, "yy": 10.4, "zx": 4.77, "zz": 17.0, "mean": 14.5}, "mean_speed_1e5_m_s": 6.93, "ballistic_conductance_1e15_S_m2": {"(001)": 0.484, "(100)": 0.397, "(010)": 0.621, "(110)": 0.602, "(101)": 0.426, "(011)": 0.602, "(111)": 0.567}}, "HSE06": {"rho_lambda_1e-16_ohm_m2": {"xx": 19.9, "xz": 4.23, "yy": 10.1, "zx": 4.23, "zz": 16.7, "mean": 13.9}, "mean_speed_1e5_m_s": 8.99, "ballistic_conductance_1e15_S_m2": {"(001)": 0.498, "(100)": 0.426, "(010)": 0.643, "(110)": 0.623, "(101)": 0.446, "(011)": 0.62, "(111)": 0.58}}, "r²SCAN with spin–orbit coupling": {"rho_lambda_1e-16_ohm_m2": {"xx": 20.9, "xz": 4.99, "yy": 10.4, "zx": 4.99, "zz": 17.4, "mean": 14.3}, "mean_speed_1e5_m_s": 6.79, "ballistic_conductance_1e15_S_m2": {"(001)": 0.482, "(100)": 0.408, "(010)": 0.625, "(110)": 0.606, "(101)": 0.425, "(011)": 0.603, "(111)": 0.565}}}, "at_0_K": {"Hall_coefficient_1e-10_m3_C": {"r²SCAN": {"equal_mean_free_paths": {"xx": 3.76, "xz": -0.238, "yy": 3.99, "zx": -0.508, "zz": 2.97, "mean": 3.57}, "equal_relaxation_times": {"xx": 3.33, "xz": -0.123, "yy": 3.9, "zx": -0.677, "zz": 1.91, "mean": 3.05}}}, "largest_change_of_a_component_with_finer_meshes_and_sheets_in_r²SCAN": {"equal_mean_free_paths": {"1e-10_m3_C": 0.01, "percent_of_the_largest_component": 0.2}, "equal_relaxation_times": {"1e-10_m3_C": 0.007, "percent_of_the_largest_component": 0.2}}}, "copper_calculated_likewise": {"Hall_coefficient_at_295_K_1e-10_m3_C": {"with_the_phonons'_scattering": {"r²SCAN": -0.399, "PBEsol": -0.389, "RPBE": -0.477}, "equal_mean_free_paths": {"r²SCAN": -0.357, "PBEsol": -0.358, "LAK": -0.35, "HSE06": -0.375}, "equal_relaxation_times": {"r²SCAN": -0.452, "PBEsol": -0.453, "LAK": -0.444, "HSE06": -0.472}}, "transverse_magnetoresistance_at_100_T_nm_percent": {"r²SCAN": 0.027, "PBEsol": 0.027, "LAK": 0.027, "HSE06": 0.028}}, "structure_in_r²SCAN": {"conventional_cell": {"lengths_A": [12.1811, 4.0581, 5.203], "angles_deg": [90.0, 105.09, 90.0]}, "primitive_vectors_A": [[6.0906, -2.029, 0.0], [6.0906, 2.029, 0.0], [-1.3546, 0.0, 5.0235]], "fractional_sites": [["Ni", 0.0, 0.0, 0.0], ["Ni", 0.2153, 0.2153, 0.3363], ["Ni", 0.7847, 0.7847, 0.6637], ["Sn", 0.1723, 0.1723, 0.8126], ["Sn", 0.8277, 0.8277, 0.1874], ["Sn", 0.4275, 0.4275, 0.6864], ["Sn", 0.5725, 0.5725, 0.3136]]}, "notes_on_the_results": {"doubts": ["In HSE06 the program warned of a possible lower state, with a gap or unpaired spins, though true metals can get that warning too. None was searched for.", "In r²SCAN its ρλ differs 2.3-fold between directions, so a polycrystal's Hall coefficient can lie far from this mean."]}, "run_times": ["r²SCAN relaxation of the crystal, with a search for lower electronic states, in our DFT code (7 atoms): 187 s on 32 vCPUs (AMD EPYC).", "r²SCAN Fermi sheets at 295 K, with their orbits in a magnetic field, in our DFT code (7 atoms): 273 s on 16 vCPUs (Intel Xeon).", "r²SCAN Fermi sheets at 0 K, with their orbits in a magnetic field, in our DFT code, 2 runs (7 atoms): 70 to 212 s each on 16 vCPUs (AMD EPYC 9755, Intel Xeon).", "PBEsol Fermi sheets at 295 K, with their orbits in a magnetic field, in our DFT code (7 atoms): 288 s on 16 vCPUs (Intel Xeon).", "LAK Fermi sheets at 295 K, with their orbits in a magnetic field, in our DFT code (7 atoms): 533 s on 16 vCPUs (Intel Xeon).", "HSE06 Fermi sheets at 295 K, with their orbits in a magnetic field, in our DFT code (7 atoms): 439 s on 16 vCPUs (Intel Xeon).", "r²SCAN with spin–orbit coupling Fermi sheets at 295 K, with their orbits in a magnetic field, in our DFT code, in which at least one calculation stopped for want of memory: 737 s on 16 vCPUs (Intel Xeon).", "r²SCAN with spin–orbit coupling Fermi sheets at 295 K, with their orbits in a magnetic field, in our DFT code (7 atoms): 208 s on 16 vCPUs (Intel Xeon).", "r²SCAN phonons and their Hall coefficient, in our DFT code (7 atoms): 5,407 s on 32 vCPUs (AMD EPYC).", "r²SCAN with spin–orbit coupling Fermi sheets at 295 K, for the sum over their triangles, in our DFT code (7 atoms): 273 s on 16 vCPUs (Intel Xeon)."]}